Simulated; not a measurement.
{"formula": "Ba2LaSbO6", "space_group": "C2/m", "property": "Seebeck coefficient against doping and temperature", "of": {"carriers": "electrons"}, "method": {"name": "Boltzmann equation at a constant relaxation time, on r²SCAN's bands with spin–orbit coupling", "program": "The DFT code and BoltzTraP2 26.3.1", "known_error": "In our only tests with gaps over 1 eV in r²SCAN, on three oxides and TiCoSb, whose gaps reach 2.2 eV, it fell short of all 14 measured coefficients, typically by a third."}, "notes": ["BoltzTraP2 interpolated the bands from 321 k-points that symmetry leaves distinct, and misses further points near the edges by about 1 meV.", "Each mass is that of one parabolic band with as many electrons and the same conductivity or Seebeck coefficient.", "The values without an axis are for grains of all orientations side by side. In so low a symmetry the axes are the conductivity's principal ones, which are found anew at each doping and temperature.", "While one sign of carrier conducts, the coefficient depends on how the relaxation time changes with energy, and not on its length. The second set of values has scattering in proportion to the density of states, which in doped crystals missed measurements by more, nearly always falling short, and sometimes had the wrong sign.", "Doping only moves the Fermi level in the static crystal's bands, which is crude at 10²¹ per cm³. Phonon drag and polarons are left out, and whether the crystal can be so doped or so heated isn't calculated.", "The remaining notes are on the crystal's structure and ground state.", "The gap in r²SCAN is typically 20 to 30% too narrow, by our tests."], "structure": {"cell": {"a": 10.554, "b": 6.095, "c": 6.152, "beta": 125.24}, "sites": [["Ba", "4i", 0.2481, 0, 0.7441], ["La", "2a", 0, 0, 0], ["Sb", "2d", 0, 0.5, 0.5], ["O", "4i", 0.2721, 0, 0.2139], ["O", "8j", 0.0312, 0.2689, 0.3045]], "relaxed_in": "r²SCAN", "starting_structure": "a calculated one from the Materials Project"}, "values": {"net_doping_per_cm3": [1e+18, 1e+19, 1e+20, 1e+21], "seebeck_coefficient_microvolt_per_K": {"300 K": [-440, -248, -108, -51], "600 K": [-574, -380, -210, -94], "900 K": [-662, -465, -279, -126]}, "seebeck_coefficient_with_scattering_by_density_of_states_microvolt_per_K": {"300 K": [-381, -191, -38, -9], "600 K": [-473, -278, -100, -17], "900 K": [-543, -345, -159, -34]}, "seebeck_coefficient_by_axis_microvolt_per_K": {"best conducting": {"300 K": [-440, -248, -106, -51], "600 K": [-571, -376, -206, -92], "900 K": [-658, -460, -274, -123]}, "second": {"300 K": [-440, -248, -110, -51], "600 K": [-577, -382, -214, -95], "900 K": [-665, -468, -282, -127]}, "third": {"300 K": [-440, -248, -109, -51], "600 K": [-576, -381, -213, -95], "900 K": [-664, -468, -281, -127]}}, "conductivity_over_relaxation_time_1e18_per_ohm_m_s": {"300 K": [0.042, 0.42, 3.9, 31], "600 K": [0.038, 0.38, 3.6, 28], "900 K": [0.032, 0.32, 3.1, 25]}, "conductivity_over_relaxation_time_by_axis_1e18_per_ohm_m_s": {"best conducting": {"300 K": [0.049, 0.48, 4.5, 33], "600 K": [0.043, 0.43, 4.0, 30], "900 K": [0.036, 0.36, 3.4, 26]}, "second": {"300 K": [0.04, 0.39, 3.7, 30], "600 K": [0.036, 0.36, 3.4, 27], "900 K": [0.031, 0.31, 3.0, 24]}, "third": {"300 K": [0.039, 0.38, 3.5, 29], "600 K": [0.035, 0.35, 3.3, 26], "900 K": [0.03, 0.3, 2.9, 23]}}, "fermi_level_above_the_conduction_band_bottom_eV": {"300 K": [-0.07, 0.0, 0.11, 0.3], "600 K": [-0.2, -0.08, 0.07, 0.28], "900 K": [-0.37, -0.19, 0.0, 0.24]}, "conductivity_mass_in_electron_masses": {"300 K": [0.67, 0.67, 0.73, 0.92], "600 K": [0.74, 0.75, 0.79, 1.0], "900 K": [0.87, 0.88, 0.91, 1.1]}, "seebeck_mass_in_electron_masses": {"300 K": [0.66, 0.67, 0.85, 1.7], "600 K": [0.94, 0.96, 1.1, 1.7], "900 K": [1.2, 1.2, 1.3, 1.6]}, "highest_power_factor_over_relaxation_time_1e10_W_per_m_K2_s": {"300 K": 9.0, "600 K": 26, "900 K": 40}, "doping_at_that_power_factor_per_cm3": {"300 K": 5e+20, "600 K": 7e+20, "900 K": 7e+20}, "seebeck_coefficient_at_that_power_factor_microvolt_per_K": {"300 K": -71, "600 K": -115, "900 K": -147}, "with_a_coefficient_of_at_least_100_microvolt_per_K": {"highest_power_factor_over_relaxation_time_1e10_W_per_m_K2_s": {"300 K": 5.4}, "doping_at_that_power_factor_per_cm3": {"300 K": 1e+20}, "seebeck_coefficient_at_that_power_factor_microvolt_per_K": {"300 K": -100}}, "gap_of_these_bands_eV": 4.8}, "ground_state": {"method": "r²SCAN", "program": "dft", "energy_above_hull_meV_per_atom": 0, "magnetic_order": "none"}, "notes_on_the_results": {"notes": ["The bands have a gap of 4.80 eV, against a gap of 4.79 eV without spin–orbit coupling. r²SCAN puts empty f bands too low and filled ones too high, so these results would be unreliable if the narrow f bands of La lay near a band edge, which this calculation doesn't tell.", "Within 0.3 eV of their bottom, the conduction bands have minima at the zone-boundary point k = (1, 0, 0) (one valley), at Γ (one valley, 0.15 eV higher) and at the zone-boundary point k = (0.5, 0.5, −0.5) (2 valleys, 0.16 eV higher). Here k is in the reciprocal axes of the conventional cell. Valleys with a barrier of under 15 meV between them count as one.", "The highest power factor is sought among the dopings of 10¹⁷ to 10²¹ per cm³ that give the coefficient the carriers' own sign, and leave the Fermi level within 0.5 eV of the gap. At 300 K its coefficient is under 100 μV/K in size, so the carriers' own conduction of heat would leave a poor thermoelectric.", "The remaining notes are on the crystal's structure and ground state.", "The crystal's relaxation began in space group P2_1/c with 20 atoms in the primitive cell, and ended within 0.03 Å of the higher symmetry of space group C2/m."]}, "run_times": {"this_property": ["r²SCAN+SOC single point with band energies, 3 runs (10 atoms, 60 k-points): from 16 s (bands at 70 k-points) to 37 s (bands at 219 k-points) on 16 vCPUs (AMD EPYC), summing to 71 s.", "BoltzTraP2, band interpolation and Boltzmann transport (10 atoms, 15 bands, 321 irreducible k-points): 9 s on 4 vCPUs (AMD EPYC).", "BoltzTraP2, band interpolation and search for valleys (10 atoms, 15 bands, 321 irreducible k-points): 4 s on 4 vCPUs (AMD EPYC).", "Together these used 20 vCPU-minutes."]}}